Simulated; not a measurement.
{"formula": "HfCoSb", "space_group": "F-43m", "property": "the elastic constants, and the bulk, shear and Young's moduli", "method": {"name": "small strains, starting from the crystal as relaxed in r²SCAN+rVV10", "program": "our DFT code", "run_in": "r²SCAN+rVV10", "as_run": ["Our DFT code strained the relaxed crystal, in r²SCAN+rVV10."], "in_general": "The cell is strained slightly along each independent direction, its atoms are relaxed, and the elastic constants are read from the stresses, in the ground state's own method and magnetic order. The moduli are Hill's means for a dense polycrystal at 0 K. They say how a perfect crystal gives at first, and nothing of when it yields or breaks. Our DFT code, VASP or ABINIT gives the forces and stresses, and our own scripts fit the constants to them. Outside our DFT code they also relax the atoms, and they correct VASP's stress for its cutoff."}, "notes": ["Our DFT code strained the relaxed crystal, in r²SCAN+rVV10."], "structure": {"cell": {"a": 6.009}, "sites": [["Hf", "4a", 0, 0, 0], ["Co", "4c", 0.25, 0.25, 0.25], ["Sb", "4b", 0.5, 0.5, 0.5]], "relaxed_in": "r²SCAN+rVV10", "starting_structure": "a calculated one from the Open Quantum Materials Database"}, "values": {"bulk_modulus_in_GPa": 157, "shear_modulus_in_GPa": 94, "Young's_modulus_in_GPa": 235}, "notes_on_the_results": {"notes": ["Elastic constants in GPa (atoms relaxed under strains of about 1%): C₁₁ = 310, C₁₂ = 81.4, C₄₄ = 82.4.", "A polycrystal, by Hill's mean: bulk modulus 157 GPa, shear modulus 93.9 GPa, Young's modulus 235 GPa, Poisson's ratio 0.25."]}, "run_times": {"this_calculation": ["Our DFT code, r²SCAN+rVV10 relaxation in a fixed cell for the elastic constants, 2 runs (3 atoms, 7×7×7 k-mesh): 8 s (3 steps) and 9 s (4 steps) on 4 vCPUs (AMD EPYC)."]}}